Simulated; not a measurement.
{"formula": "SnGe7Te8", "space_group": "R3m", "property": "point defect", "of": {"defect": "Ge vacancy", "site": ["Ge", "3a", 0, 0, 0.4979]}, "method": {"name": "r²SCAN+rVV10 supercell at one k-point, searched from several starting structures in PBEsol, corrected for its size, and set against HSE06's band edges, with the energies from a larger supercell of 128 atoms at four k-points", "program": "VASP 6.6.1, with our DFT code for the band edges and the permittivity, and pydefect 0.10.1 for the correction", "known_error": "This sort of defect wasn't checked systematically, but donors' levels deeper than 0.1 eV were 0.4 eV from measured ones on average, and anion vacancies' 0.6 eV; formation energies were 0.5 eV off for Schottky and Frenkel pairs, nearly all in halides, and a like calculation of neutral oxygen vacancies was 0.8 eV off; those tests had no larger supercell."}, "notes": ["At a charge of 0 or above, the vacancy's holes can bond the anions around it in many ways. So further starting structures brought those anions together, or moved one towards the empty site. The most promising new structures, if any, were also relaxed in r²SCAN+rVV10, and count where it finds them clearly lower. A still lower one isn't ruled out."], "caution": "Some of these results are doubtful; see the notes after them.", "structure": {"cell": {"a": 8.415, "c": 21.837}, "sites": [["Sn", "3a", 0, 0, 0], ["Ge", "3a", 0, 0, 0.4979], ["Ge", "9b", 0.1672, 0.8328, 0.3267], ["Ge", "9b", 0.1662, 0.8338, 0.8279], ["Te", "3a", 0, 0, 0.2611], ["Te", "3a", 0, 0, 0.7614], ["Te", "9b", 0.1619, 0.8381, 0.5923], ["Te", "9b", 0.1685, 0.8315, 0.0964]], "relaxed_in": "r²SCAN+rVV10", "starting_structure": "an ordered model of a disordered alloy, made by putting other elements into a structure from the Materials Project or the Crystallography Open Database and relaxing it with the learned potential PET-OMat"}, "values": {"host_band_gap_eV": 0.56, "stable_charges": [0, -1, -2], "transition_levels": [{"charges": "0/-1", "above_valence_band_eV": 0.0, "below_conduction_band_eV": 0.55, "kind": "shallow acceptor"}, {"charges": "-1/-2", "above_valence_band_eV": 0.0, "below_conduction_band_eV": 0.55, "kind": "shallow acceptor"}], "formation_energy_with_fermi_level_at_valence_band_top_eV": {"0": -0.28, "-1": -0.28, "-2": -0.27}, "formation_energy_with_fermi_level_in_mid_gap_eV": -0.83, "growth_for_these_energies": {"favours_the_defect": "most", "chemical_potentials_from_elements_at_0_K_eV": {"Ge": -0.04}, "in_equilibrium_with": ["the phases into which the crystal would decompose, in its place", "solid GeTe from Alexandria", "solid SnTe from the Materials Project", "solid SnGeTe₃ from Alexandria"]}, "opposite_growth": {"chemical_potentials_from_elements_at_0_K_eV": {"Ge": 0.0}, "in_equilibrium_with": ["the phases into which the crystal would decompose, in its place", "elemental Ge"], "adds_to_formation_energy_eV": 0.04}}, "ground_state": {"method": "r²SCAN+rVV10", "program": "our DFT code", "energy_above_hull_meV_per_atom": 30, "magnetic_order": "none"}, "notes_on_the_results": {"notes": ["Its formation energy is below zero at every Fermi level, so either the crystal takes up this defect in bulk, or a competing phase that would limit it isn't listed.", "Charges from +2 to −2 were calculated, in a supercell of 64 atoms whose images lie 12.1 Å apart. There, at one mean-value k-point, away from Γ, VASP relaxed 25 defect structures with PBEsol, and then, with r²SCAN+rVV10, the best at each charge that the defect held. A relaxation stops, often at its first step in the second functional, once it is predicted to gain under 4 meV more in the first or 8 meV in the second, and that gain is counted. One that runs out of steps may have up to 50 meV left. The size correction (after Kumagai and Oba) uses a static permittivity of 34 to 93 by axis, from our DFT code's perturbation theory with r²SCAN. That functional gives this crystal a direct gap of only 0.38 eV, so the permittivity is a rough one, from a coarse k-mesh that avoids the points of high symmetry. Of three sites it is on the one that is lowest at a charge of −2, by 0.04 and 0.07 eV in PBEsol. Its other charges were started only there, and on another site its levels may differ.", "Aligned by the mean electrostatic potential, HSE06's valence-band top lies 0.08 eV below r²SCAN+rVV10's, and its conduction-band bottom 0.11 eV above r²SCAN+rVV10's, whose gap is 0.37 eV with the supercell's settings. These values leave out spin–orbit coupling, which narrows the ground state's gap by 0.02 eV. Unless it is said below, a deep level stays put while those edges move, so its depth changes by that edge's shift.", "With r²SCAN+rVV10, VASP also relaxed the states that the first supercell counted, and that come within 1 eV of being stable, in a larger supercell, of 128 atoms whose images lie 16.8 Å apart, and corrected them likewise. That changed their energies by −0.13 eV at −2. Those relaxations had one k-point, and the energies are from a last single point on a shifted 2×2×2 mesh, which is four k-points. In the first supercell the perfect crystal's atoms relaxed by 0.17 Å (root mean square) from the structure that gives its band edges, and in the larger by only 0.02 Å. So the first move is taken to be an artefact of that cell's one k-point, and those changes include undoing it. The search for the defect's site and structures, and for the charges that it holds, was made in the first cell, so a lower site or state may have been missed, and the bond lengths that are given here are rough. The results include those changes, while the structures and the energy of any state that wasn't run there are the first cell's. Counting from the valence-band top, the first cell alone gave (0/−1) shallow, under 0.01 eV from the valence-band top by a hydrogen-like model; (−1/−2) shallow, under 0.01 eV from the valence-band top by a hydrogen-like model. A still larger cell might move the formation energy by up to as much again, either way.", "The level (0/−1) is shallow: no deeper state of its hole was found by a search that began in PBEsol, and a hydrogen-like model with a calculated band mass of 0.13 free-electron masses binds it by under 0.01 eV. The level (−1/−2) is shallow: no deeper state of its hole was found by a search that began in PBEsol, and a hydrogen-like model with a calculated band mass of 0.13 free-electron masses binds it by under 0.01 eV.", "At a charge of −2, its 6 nearest Te (at first 2.83 to 3.13 Å away) move about 0.05 Å inwards.", "These energies put the crystal 30 meV per atom above its competing phases of other formulas, which is within the functional's error, so it is taken as level with them, which narrows the chemical potentials' range or fixes them.", "With the Fermi level at the valence-band top, the formation energy is 2.15 eV at a charge of +2. By these runs that charge is never stable, and in a larger cell the defect may not keep it.", "The remaining notes are on the crystal's structure and ground state.", "In r²SCAN+rVV10, a gap as narrow as this crystal's is often half the real one, or less."]}, "run_times": {"this_property": ["Our DFT code, r²SCAN single point, 2 runs (16 atoms): 9 s (3×3×3 k-mesh) and 27 s (108 k-points) on 4 vCPUs (Intel Xeon 6975P-C).", "Our DFT code, r²SCAN single point with band energies, 4 runs (16 atoms): from 13 s (4×4×4 k-mesh, bands at 3 k-points) to 1.9 min (4×4×4 k-mesh, bands at 50 k-points) on 4 vCPUs, summing to 3.2 min.", "Our DFT code, HSE06 single point with band energies (16 atoms, 50 k-points, bands at 3 k-points): 4.4 min on 16 vCPUs (AMD EPYC).", "Our DFT code, r²SCAN DFPT permittivity and Born charges with their ground state (16 atoms, 25 k-points): 4.3 min on 16 vCPUs (AMD EPYC).", "Our DFT code, r²SCAN DFPT Γ-point phonons with their ground state (16 atoms, 25 k-points): 29 min on 16 vCPUs (AMD EPYC).", "pydefect, finite-size charge corrections, 14 runs: 2 to 4 s each on 4 vCPUs, summing to 34 s.", "Its runs, timed or not, include those on the perfect crystal, and any on an element, but not those behind its hull of competing phases."]}}